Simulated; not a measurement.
{"formula": "K2NaEuCl6", "space_group": "R-3m", "property": "magnetic ground state among collinear orders", "method": {"name": "r²SCAN+rVV10", "program": "dft", "known_error": "On compounds whose moments are Eu's in our tests, it told rightly whether a magnet has a net moment or is an antiferromagnet in 40 of 65, gave a net moment to 25 of the 51 antiferromagnets, and gave moments to all 6 that have no magnetic order. Its competing phases and elements may have used any of our builds. Put on one zero, their energies agreed within 0.13 meV per atom in nine of ten, but about one magnetic run in fifty ended in another state."}, "notes": ["The moments are spins alone, and a site's is that within a sphere whose radius is about 0.4 of its atom's shortest bond.", "r²SCAN puts Eu's filled 4f levels too high, which narrows the gap of a compound of divalent Eu or closes it, and its volume can be 5% too small. It also binds trivalent Eu too weakly, by about 0.6 eV for each Eu atom beyond its usual error, in our test against measurement.", "Beside the open 4f shell of trivalent Ce, Eu or Yb, the gap in r²SCAN+rVV10 usually opens at the 4f levels, and was 4 to 8 times too narrow in our tests on five oxides."], "caution": "Some of these results are doubtful; see the notes after them.", "values": {"magnetic_order": "ferromagnetic", "kind_of_order_is_decided_in_this_method": false, "net_moment_μB_per_formula_unit": 6.0, "magnetisation_T": 0.23, "site_moments_μB": {"Eu": 6.1, "Cl": -0.03}, "list_of_orders_from_another_structure_or_filling": [{"order": "spins opposed in 1/3 of the Eu–Eu pairs at 7.50 Å", "energy_meV_per_magnetic_atom": -0.1}, {"order": "parallel spins", "energy_meV_per_magnetic_atom": 0}, {"order": "spins opposed in all of the Eu–Eu pairs at 7.50 Å", "energy_meV_per_magnetic_atom": 0.2}]}, "structure": {"cell": {"a": 7.522, "c": 18.358}, "sites": [["K", "6c", 0, 0, 0.2307], ["Na", "3a", 0, 0, 0], ["Eu", "3b", 0, 0, 0.5], ["Cl", "18h", 0.1635, 0.8365, 0.0868]], "relaxed_in": "r²SCAN+rVV10", "starting_structure": "a calculated one from the Materials Project"}, "ground_state": {"method": "r²SCAN+rVV10", "program": "dft", "energy_above_hull_meV_per_atom": 90}, "notes_on_the_results": {"notes": ["By their coarse meshes of k-points, the list's energies can be several meV off.", "The runs in the list of orders had another structure, spin state or filling of the orbitals than the ground state, so their energies don't measure the coupling of its spins.", "The crystal's relaxation began in space group Fm-3m with 10 atoms in the primitive cell, and didn't keep that symmetry.", "Its Eu has a moment of about 6 μB, which marks it as trivalent, or nearly so. The real trivalent ion has no moment in its ground state, since its orbital moment, which is left out here, cancels its spin. r²SCAN+rVV10 also puts its one empty majority-spin 4f level at or just above the Fermi level, which closes any real gap or makes it far too narrow.", "The magnetic order is undecided, since the lowest states are too close to rank with confidence. One of them has opposed spins and no net moment, and the values are for another. The spins lie 7.5 Å or more apart and hardly couple, so they would be paramagnetic at all but the lowest temperatures.", "No state is clearly lower than this one, of those found from ten collinear starts. The list's distances and energies, per Eu, are from rougher runs with fewer k-points, on one structure close to the final one. With the two compared states relaxed and with the full k-points, the best other state lies 0.1 meV per Eu lower. That is so slight that parallel spins are shown by convention. In the rougher runs, an opposed order at +0.2 meV per Eu has a gap in r²SCAN+rVV10 that is 0.13 eV wider than parallel spins'.", "The starting structure's symmetry leaves electrons in a partly filled degenerate level, so strains that split it were tried too, and led to this state.", "Parallel spins gain 262 meV per Eu on leaving the crystal's symmetry, under which the electrons share a degenerate level's orbitals equally. That comes from filling some of those orbitals rather than others, together with the distortion, and mostly from the filling if the atoms hardly move.", "Spin–orbit coupling, which the search of orders leaves out, splits an f shell's levels by itself, so the real crystal may gain nothing by distorting."]}}